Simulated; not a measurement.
{"property": "hyperfine couplings of a paramagnetic defect, as ESR and ENDOR would see them", "host": "β-Ga₂O₃", "formula": "Ga2O3", "defect": "Pd on a site of Ga", "symbol": "Pd_Ga", "charge": -1, "spin_S": "1", "lies_on": "site 2 of Ga's 2 kinds (6 O at a mean 2.00 Å in the crystal)", "method": "Every coupling is calculated by DFT, and not measured, in the plane-wave PAW program VASP 6.6.1 (a patched build), with the tensors as in Szász, Hornos, Marsman and Gali (Phys. Rev. B 88, 075202). Each is under its method's name: the screened hybrid HSE06; DD-PBE0, an unscreened hybrid with a share of 1/ε∞ = 0.265 of exact exchange (with ε∞ from r²SCAN in our DFT code); the meta-GGA r²SCAN; or the GGA PBEsol. With less exact exchange a trapped carrier tends to spread further. The cell has 170 sites, on r²SCAN's lattice from our DFT code, with the Γ point alone, a cutoff of 405 eV and the PAW files Ga_d_GW, O and Pd_sv_GW. The starting structure and the spin came from an earlier search over sites, shapes and spins, in r²SCAN and HSE06 in our DFT code. HSE06 relaxed it at that spin, aiming at forces under 0.05 eV/Å. Each method was then made self-consistent at that one structure and spin, from HSE06's orbitals. The contact term includes VASP's perturbative term for the core's polarisation at O and Pd, which VASP finds with a GGA's potential in every method. It leaves out the frozen core's polarisation at Ga. No quadrupole coupling is given for Pd, as the field gradient there depends too much on the PAW file or on spin–orbit coupling. No zero-field splitting is given, since this method can't give one for spins on heavier atoms or on separate anions. The calculation is scalar-relativistic, with no spin–orbit coupling, and so has no g shift and no orbital term. It has no vibrations either. Nuclear spins, moments and abundances are from EasySpin's table, after Stone (IAEA INDC(NDS)-0658 and 0650).", "lab_check": "For transition-metal guests' own nuclei, the method missed its check against 28 measured couplings: HSE06's median error in a coupling's size was 39%, with 8 within 30%. DD-PBE0's was 39%, r²SCAN's 51% and PBEsol's 48%. Even the 16 d³ and d⁵ ions of V to Fe, which have little orbital moment, were all too small in size in HSE06, by 30 to 57%. The 5 d⁷ and d⁸ ions of Co, Ni and Cu, whose orbital term is left out, were all too large, by 15 to 216%. For nuclei other than transition-metal guests' own, the method passed its check against 73 measured couplings of 45 centres: HSE06's median error in a coupling's size was 7%, with 65 within 30%. DD-PBE0's was 7%, r²SCAN's 10% and PBEsol's 19%. HSE06's median error in 16 measured quadrupole couplings' sizes was 8%, and 58 of 71 centres had the point group of their source's model. Signs weren't checked, and many of the measured values were read from abstracts or from others' tables. Another 8 measured centres have no finished calculation.", "known_error": "In tests in HSE06 on a few centres, the largest coupling of the atom with the most spin changed by up to 7% in a cell twice as large (5 centres, in SiC, AlN, Si₃N₄ and HfO₂), by up to 3% with a higher cutoff and finer grids (9 centres), and by under 1% when relaxed further (10). In the first two of those tests, weaker couplings changed by up to 11% and 6%. All of those were at the Γ point. For five more centres in smaller cells of InGaZnO₄, In₂O₃ and ZnO, three of them at a mean-value point, the higher cutoff and finer grids changed none by over 4%. In narrower gaps the spin reaches further, and the errors are larger: for Se⁺ in Si, in PBEsol, 512 sites on a mesh changed the nearest Si's coupling by about 20%, and a weaker one by over a factor of two. Each PAW file was tested on a few small radicals or free ions, against all-electron X2C in PySCF in the same functional, with the coupling's operator by our own code. Each isotope below has VASP's error in a for the worst test with s-like spin, and for the worst with pure p or d spin, whose a comes from polarisation alone, where there was such a test. Those errors are percentages of the all-electron HSE06 value, and a positive one lies on the side away from zero. With p or d spin, much of r²SCAN's and PBEsol's difference from HSE06 in a is this error in the core's treatment, so b and the atoms' spins compare the functionals more fairly. The field gradients weren't tested in that way. Quadrupole couplings of B, Zn, Ga, Ge and In may be somewhat off. Searching 47 defects again, with three times the random moves, found a state that was over 0.1 eV lower at 5 of their 154 stable charges (3%), all in oxides.", "definitions": "Couplings are for H = S·A·I, with the state's whole spin S, and include the sign of the isotope's magnetic moment. The isotropic part a is the contact term. The axial part b is half of the dipolar principal value of largest size, so an axial tensor has a + 2b along its axis and a − b across it. At g = 2, 28.0 MHz splits a line by 1 mT. Vzz is the electric field gradient's principal value of largest size, and η is |Vxx − Vyy|/|Vzz|. In the methods other than HSE06, b and Vzz are from the principal values whose axes lie nearest to HSE06's. An atom's spin is the net spin, in electrons, of all the space that is nearer to it than to any other atom, so a vacancy's is shared among its neighbours. The parts by angular momentum are those within its PAW sphere, which misses much of a diffuse orbital and can take in some of a neighbour's. Places are in Å from the defect's middle. They and the axes are in the Cartesian frame of the primitive cell below. A small v is a vacancy.", "notes": ["Spin lies in the d shell of Pd. Except in high-spin d⁵ and octahedral d³, the missing orbital term can change its couplings by up to a factor of three, or even their sign."], "structure_in_HSE06": {"in_words": "One Pd lies on a 6-fold site of Ga, with 6 O at 2.12 to 2.24 Å.", "atoms_as_element_x_y_z_spin": ["Pd 0.00 0.00 0.00 1.43", "O -2.08 0.00 -0.44 0.07", "O 0.45 -1.71 -1.25 0.10", "O 0.45 1.70 -1.26 0.10", "O 2.03 0.00 0.78 0.09", "O -0.14 1.69 1.46 0.08", "O -0.14 -1.69 1.46 0.08"]}, "spin_on_all_atoms_by_element": {"HSE06": {"Ga": 0.01, "O": 0.55, "Pd": 1.43}, "DD-PBE0": {"Ga": 0.01, "O": 0.54, "Pd": 1.44}, "r²SCAN": {"Ga": 0.02, "O": 0.6, "Pd": 1.38}, "PBEsol": {"Ga": 0.05, "O": 0.69, "Pd": 1.26}}, "isotopes": {"¹⁰⁵Pd": {"I": "5/2", "γ/2π_MHz/T": -1.959, "Q_barn": 0.66, "natural_abundance_percent": 22.33, "tests_on_radicals": {"with pure d spin": {"all_electron_a_in_HSE06_MHz": 134, "VASP's_error_percent": {"HSE06": 2, "r²SCAN": 11, "PBEsol": 0}}}}, "¹⁷O": {"I": "5/2", "γ/2π_MHz/T": -5.774, "Q_barn": -0.0256, "natural_abundance_percent": 0.038, "tests_on_radicals": {"with s-like spin": {"all_electron_a_in_HSE06_MHz": -275, "VASP's_error_percent": {"HSE06": 3, "r²SCAN": 15, "PBEsol": 6}}, "with pure p spin": {"all_electron_a_in_HSE06_MHz": -58.8, "VASP's_error_percent": {"HSE06": 5, "r²SCAN": 69, "PBEsol": 19}}, "VASP's_error_in_b_in_HSE06_percent": 2}}, "⁶⁹Ga": {"I": "3/2", "γ/2π_MHz/T": 10.248, "Q_barn": 0.171, "natural_abundance_percent": 60.108, "tests_on_radicals": {"with s-like spin": {"all_electron_a_in_HSE06_MHz": 1783, "VASP's_error_percent": {"HSE06": -1, "r²SCAN": -3, "PBEsol": 0}}, "with pure p spin": {"all_electron_a_in_HSE06_MHz": -310, "VASP's_error_percent": {"HSE06": 22, "r²SCAN": 31, "PBEsol": 5}}, "VASP's_error_in_b_in_HSE06_percent": -2}}}, "about_the_shells": "No symmetry was imposed on the runs. The approximate point group has those of the crystal's operations that keep the nearby atoms within 0.07 Å (0.2 Å in a flexible network, if its bonds match), and the main spins and their couplings within 15%, in HSE06 or on a mesh if one was run. Spins and tensors are averaged over it, since the supercell and its k-point often have less symmetry than the defect. Where they split like nuclei by more than that, the group found is too low. A shell is the nuclei of one element that lie about as far from the defect's middle and whose principal values match within about 5% of the largest, by symmetry or by chance. Its values are their mean, and its place, neighbours and axis are those of one of them. Only the defect's own atoms, those with the most spin and the most strongly coupled are given, and none that lies nearly as close to the defect's image in the next cell. The values are for one frozen structure, whose spin can be gathered on fewer atoms than ESR finds. A real centre that hops or tunnels between like distortions shows their average, and one on another of the host's sites may differ.", "approximate_point_group": "Cs", "shells": [{"nucleus": "¹⁰⁵Pd", "count": 1, "role": "the defect's own and the one with the most spin in HSE06", "place_Å": "0.00 0.00 0.00", "neighbours": "6 O at 2.12 to 2.24 Å", "spin_on_each_atom": {"HSE06": 1.433, "DD-PBE0": 1.443, "r²SCAN": 1.379, "PBEsol": 1.26}, "spin_in_its_sphere_in_HSE06": {"s": -0.001, "p": -0.003, "d": 1.429}, "isotropic_a_MHz": {"HSE06": 102, "DD-PBE0": 106, "r²SCAN": 113, "PBEsol": 56.3}, "core's_part_of_a_in_HSE06_MHz": 26.1, "axial_b_MHz": {"HSE06": 3.41, "DD-PBE0": 3.41, "r²SCAN": 3.03, "PBEsol": 3.03}, "principal_values_in_HSE06_MHz": [109, 101, 95.5]}, {"nucleus": "¹⁷O", "count": 1, "place_Å": "-2.08 0.00 -0.44", "from_the_nearest_atom_with_the_most_spin_Å": 2.12, "neighbours": "2 Ga at 1.79 Å and 1 Pd at 2.12 Å", "spin_on_each_atom": {"HSE06": 0.071, "DD-PBE0": 0.07, "r²SCAN": 0.075, "PBEsol": 0.082}, "spin_in_its_sphere_in_HSE06": {"s": 0.011, "p": 0.053}, "isotropic_a_MHz": {"HSE06": -47.5, "DD-PBE0": -47.3, "r²SCAN": -49.8, "PBEsol": -44.0}, "core's_part_of_a_in_HSE06_MHz": 3.74, "axial_b_MHz": {"HSE06": -5.97, "DD-PBE0": -5.93, "r²SCAN": -6.14, "PBEsol": -6.33}, "principal_values_in_HSE06_MHz": [-59.4, -41.6, -41.5], "axis_of_b_in_HSE06": "0.99 0.00 0.13", "quadrupole_coupling_eQVzz/h_MHz": {"HSE06": 6.65, "DD-PBE0": 6.62, "r²SCAN": 6.56, "PBEsol": 6.77}, "η_in_HSE06": 0.23}, {"nucleus": "¹⁷O", "count": 2, "place_Å": "0.45 -1.71 -1.25", "from_the_nearest_atom_with_the_most_spin_Å": 2.16, "neighbours": "2 Ga at 1.80 to 1.89 Å and 1 Pd at 2.16 Å", "spin_on_each_atom": {"HSE06": 0.101, "DD-PBE0": 0.099, "r²SCAN": 0.108, "PBEsol": 0.121}, "spin_in_its_sphere_in_HSE06": {"s": 0.009, "p": 0.084}, "isotropic_a_MHz": {"HSE06": -35.8, "DD-PBE0": -35.9, "r²SCAN": -38.4, "PBEsol": -37.4}, "core's_part_of_a_in_HSE06_MHz": 6.77, "axial_b_MHz": {"HSE06": -8.97, "DD-PBE0": -8.88, "r²SCAN": -9.41, "PBEsol": -9.65}, "principal_values_in_HSE06_MHz": [-53.8, -26.9, -26.8], "axis_of_b_in_HSE06": "-0.28 0.83 0.48", "quadrupole_coupling_eQVzz/h_MHz": {"HSE06": 4.47, "DD-PBE0": 4.44, "r²SCAN": 4.34, "PBEsol": 4.56}, "η_in_HSE06": 0.87}, {"nucleus": "¹⁷O", "count": 3, "place_Å": "2.03 0.00 0.78", "from_the_nearest_atom_with_the_most_spin_Å": 2.17, "neighbours": "3 Ga at 1.84 to 2.03 Å and 1 Pd at 2.17 Å", "spin_on_each_atom": {"HSE06": 0.083, "DD-PBE0": 0.082, "r²SCAN": 0.089, "PBEsol": 0.099}, "spin_in_its_sphere_in_HSE06": {"s": 0.008, "p": 0.069}, "isotropic_a_MHz": {"HSE06": -31.9, "DD-PBE0": -31.9, "r²SCAN": -33.9, "PBEsol": -31.6}, "core's_part_of_a_in_HSE06_MHz": 5.62, "axial_b_MHz": {"HSE06": -7.55, "DD-PBE0": -7.48, "r²SCAN": -7.91, "PBEsol": -8.12}, "principal_values_in_HSE06_MHz": [-47.0, -24.4, -24.3], "axis_of_b_in_HSE06": "0.89 0.00 0.46", "quadrupole_coupling_eQVzz/h_MHz": {"HSE06": -2.85, "DD-PBE0": -2.86, "r²SCAN": -2.75, "PBEsol": -2.64}, "η_in_HSE06": 0.75}, {"nucleus": "⁶⁹Ga", "count": 2, "place_Å": "-0.01 -3.06 -0.02", "from_the_nearest_atom_with_the_most_spin_Å": 3.06, "neighbours": "6 O at 1.89 to 2.09 Å", "spin_on_each_atom": {"HSE06": -0.001, "DD-PBE0": -0.001, "r²SCAN": -0.001, "PBEsol": 0.0}, "spin_in_its_sphere_in_HSE06": {"s": -0.001, "p": -0.001}, "isotropic_a_MHz": {"HSE06": -11.2, "DD-PBE0": -11.1, "r²SCAN": -12.8, "PBEsol": -8.08}, "axial_b_MHz": {"HSE06": -0.33, "DD-PBE0": -0.32, "r²SCAN": -0.34, "PBEsol": -0.43}, "principal_values_in_HSE06_MHz": [-11.9, -11.2, -10.6], "quadrupole_coupling_eQVzz/h_MHz": {"HSE06": -7.74, "DD-PBE0": -7.81, "r²SCAN": -7.17, "PBEsol": -6.85}, "η_in_HSE06": 0.8}, {"nucleus": "⁶⁹Ga", "count": 2, "place_Å": "-2.96 -1.54 -0.66", "from_the_nearest_atom_with_the_most_spin_Å": 3.4, "neighbours": "4 O at 1.79 to 1.87 Å", "spin_on_each_atom": {"HSE06": 0.004, "DD-PBE0": 0.004, "r²SCAN": 0.005, "PBEsol": 0.006}, "spin_in_its_sphere_in_HSE06": {"s": 0.001, "p": 0.002, "d": 0.001}, "isotropic_a_MHz": {"HSE06": 9.47, "DD-PBE0": 9.04, "r²SCAN": 13.0, "PBEsol": 9.03}, "axial_b_MHz": {"HSE06": 1.01, "DD-PBE0": 0.99, "r²SCAN": 1.15, "PBEsol": 1.34}, "principal_values_in_HSE06_MHz": [11.5, 8.88, 8.04], "axis_of_b_in_HSE06": "-0.05 1.00 0.07", "quadrupole_coupling_eQVzz/h_MHz": {"HSE06": 22.1, "DD-PBE0": 22.1, "r²SCAN": 21.6, "PBEsol": 21.7}, "η_in_HSE06": 0.21}, {"nucleus": "⁶⁹Ga", "count": 2, "place_Å": "1.73 1.52 2.08", "from_the_nearest_atom_with_the_most_spin_Å": 3.1, "neighbours": "6 O at 1.95 to 2.10 Å", "spin_on_each_atom": {"HSE06": -0.002, "DD-PBE0": -0.002, "r²SCAN": -0.002, "PBEsol": -0.001}, "spin_in_its_sphere_in_HSE06": {"s": -0.001, "p": -0.001}, "isotropic_a_MHz": {"HSE06": -9.57, "DD-PBE0": -9.47, "r²SCAN": -11.2, "PBEsol": -9.69}, "axial_b_MHz": {"HSE06": 0.35, "DD-PBE0": 0.35, "r²SCAN": 0.31, "PBEsol": 0.26}, "principal_values_in_HSE06_MHz": [-10.0, -9.81, -8.87], "axis_of_b_in_HSE06": "0.58 0.51 0.64", "quadrupole_coupling_eQVzz/h_MHz": {"HSE06": 13.7, "DD-PBE0": 13.8, "r²SCAN": 13.3, "PBEsol": 13.2}, "η_in_HSE06": 0.28}, {"nucleus": "⁶⁹Ga", "count": 1, "place_Å": "3.23 0.00 -0.62", "from_the_nearest_atom_with_the_most_spin_Å": 3.29, "neighbours": "4 O at 1.84 Å", "spin_on_each_atom": {"HSE06": 0.0, "DD-PBE0": 0.0, "r²SCAN": 0.0, "PBEsol": 0.001}, "spin_in_its_sphere_in_HSE06": {"d": 0.001}, "isotropic_a_MHz": {"HSE06": -4.21, "DD-PBE0": -4.26, "r²SCAN": -4.49, "PBEsol": -6.08}, "axial_b_MHz": {"HSE06": -0.31, "DD-PBE0": -0.3, "r²SCAN": -0.33, "PBEsol": -0.41}, "principal_values_in_HSE06_MHz": [-4.83, -4.03, -3.77], "axis_of_b_in_HSE06": "0.00 1.00 0.00", "quadrupole_coupling_eQVzz/h_MHz": {"HSE06": -21.2, "DD-PBE0": -21.2, "r²SCAN": -20.8, "PBEsol": -20.8}, "η_in_HSE06": 0.96}], "agreement_between_methods": {"about": "Each is against HSE06. The overlap is 1 − Σ|s − s′|/Σ(|s| + |s′|) over all atoms, and is 1 where their spins are the same. The counts and the mean are over the shells above that have a principal value of 5 MHz or more in HSE06, and the mean is of the changes' sizes, in the principal value whose axis lies nearest to that of HSE06's largest. DD-PBE0 has nearly HSE06's share of exact exchange in this host, so their agreement is little test.", "DD-PBE0": {"overlap_of_the_atoms'_spins": 1.0, "shells_with_the_same_sign_of_a": "7 of 7", "same_strongest_shell": true, "mean_change_in_the_largest_principal_value_percent": 2}, "r²SCAN": {"overlap_of_the_atoms'_spins": 0.97, "shells_with_the_same_sign_of_a": "7 of 7", "same_strongest_shell": true, "mean_change_in_the_largest_principal_value_percent": 13}, "PBEsol": {"overlap_of_the_atoms'_spins": 0.91, "shells_with_the_same_sign_of_a": "7 of 7", "same_strongest_shell": true, "mean_change_in_the_largest_principal_value_percent": 12}}, "host_crystal": {"space_group": "C2/m", "primitive_cell_Å": ["0.0000 3.0398 0.0000", "-1.3888 0.0000 5.6410", "6.1283 -1.5199 0.0022"], "supercell_matrix": [[-2, -2, -1], [-4, 1, 0], [1, -1, -2]], "nearest_image_Å": 12.6}, "run_times": ["a rough start in PBEsol or PBEsol+U, an HSE06 relaxation, and the couplings in HSE06 and then in the three other methods, in VASP (170 atoms): 9,584 s on 32 vCPUs (AMD EPYC)."]}